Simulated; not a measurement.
{"property": "capture of carriers at a defect's level", "host": "monoclinic HfO₂", "formula": "HfO2", "space_group": "P2_1/c", "defect": "Zr on a site of Hf next to Zr on a site of Hf", "symbol": "Zr_Hf–Zr_Hf", "level": "(0/-1)", "series": ["Capture at the levels of Zr_Hf–Zr_Hf in monoclinic HfO₂", "Capture at the (0/-1) level of Zr_Hf in monoclinic HfO₂, alone and with a neighbouring defect"], "method": "Every value is calculated by DFT, and not measured, in our plane-wave PAW DFT code. Each is under its method's name: the screened hybrid HSE06; DD-r²SCAN, which is r²SCAN with a share of 1/ε∞ = 0.22 of unscreened exact exchange; the middle-range hybrid HISS; or plain r²SCAN, whose gap is too narrow. The cell has 144 sites, on r²SCAN's lattice, with one mean-value k-point and smooth cutoffs centred on 510 eV (HSE06 and HISS) and 540 eV (DD-r²SCAN and r²SCAN). Each charge's start came from a search of many sites, shapes and spins in r²SCAN and HSE06, on an earlier build. HSE06 relaxed those starts. To find two states that a downhill path joins, one charge's structure is then given the other charge and relaxed. Each method relaxed both states at those spins, and followed each along the line through the minima, with closed shells kept unpolarised. Lower electronic states were searched for at both minima's structures, and not at the other points. The points take a looser SCF tolerance than the default, which moved a test's energy by under 0.2 meV. Where the carrier leaves its orbital on the defect, the difference of the two curves is extended as a straight line. Levels have Kumagai and Oba's correction (Phys. Rev. B 89, 195205), and count from that method's own band edges. The ions beyond the cell are added, as a second vibration that a point charge displaces, to the relaxation energies, Huang–Rhys factors, light, barriers and cross-sections. Cross-sections follow Alkauskas, Yan and Van de Walle (Phys. Rev. B 90, 075202), on each method's anharmonic curves. All take HSE06's electron–phonon coupling with the bands within 26 meV of the edge, uncorrected for the cell's charge, and a point charge's Sommerfeld factor at HSE06's harmonic mean mass. That analysis is by our own code. There is no spin–orbit coupling, dispersion term, vibrational entropy or narrowing of the gap by vibrations.", "lab_check": {"result": "This kind missed most of the marks that were set before it was compared with measurements. Only its levels passed. The figures are HSE06's, mostly for Si, Ge and GaN, and no gate oxide or silicon nitride was checked.", "levels": "Passed in HSE06 and DD-r²SCAN, and missed in the other two. 55 of 57 were found, and missed by 0.13 eV on average (10% of the gap), and by up to 0.67. DD-r²SCAN's missed by 0.13, HISS's by 0.18 and r²SCAN's by 0.28. Differences within a host missed by 0.14 eV, which is 90% of their mean size, though those over 0.2 eV had the right sign in 93% of pairs. The only three in oxides (Ga₂O₃ and ZnO) were all about 0.4 eV too shallow (34 to 71% of their depth). HSE06's gaps of GaN and AlN are 8% too narrow, and the other hybrids' 5 to 16% too wide. Oxides' gaps may be further off.", "relaxation_energies": "Missed. 20 were too large by 0.17 eV on average (53% of the measured mean), as an offset and not a factor, and the other hybrids' were larger still. In GaN about 0.07 eV of that comes from how the measured ones are defined. Changes within a host were good to 28%, and those over 0.1 eV had the right sign in 96% of pairs. Ten phonon energies were 37% too low, largely as they leave out the ions beyond the cell.", "light": "Missed. All 16 energies were too low, by 0.45 eV on average (17%; DD-r²SCAN's missed by 12% and HISS's by 11%) and by up to 1.3 in ZnO, though changes over 0.2 eV within a host all had the right sign. Ten widths in GaN were within 11% on average, but their order was unreliable.", "cross_sections": "Missed badly. 30 of 44 got a value. The 16 that release under three times their relaxation energy were off by a median factor of 10, and by up to 10⁵. The other 14 were off by a median factor of about 6,000, and by up to 10¹⁰ or more, nearly all too low, as were all 7 at attractive centres.", "barriers": "Missed. The cross-sections' own had a value for only 11, which missed by 0.02 eV on average, or as much as their size. Of the 16 classical barriers on the curves, 8 were under 0.1 eV, and the rest were 0.12 to 2.3 eV. So a high barrier or a small cross-section here doesn't show that the real capture is slow."}, "known_error": "A random sample, of 69 levels of 25 defects, was repeated in HSE06 in a cell about twice as large, at one k-point. In gaps over 2 eV the levels moved by 0.3% of the gap on average, the relaxation energies by 1.5% of their mean and the barriers by 5% of theirs. In narrower gaps those were 1.3%, 7% and 27%, the last mostly in a few cases. Cross-sections typically moved under twofold, but at worst by over 10⁵ (in Ge). By the later, fuller set of those repeats, about one in nine distances between the minima, and one in seven Huang–Rhys factors, moved by 10% or more. Searching 26 crossings in all coordinates changed their barriers by about 20% of their mean, and lowered 5 by over 0.1 eV. In a small cell, VASP's HSE06 repeated 172 sums of the two relaxation energies to 0.3% of their mean in the wider gaps, and to 0.5% in the narrower. In one more it ended in another electronic state, and was 55% higher. A barrier that rests on an extended curve is rough. Searching 61 defects again, with three times the random moves, found a lower state at 7 of their 183 stable charges (4%).", "definitions": "Q is the mass-weighted distance along the straight line from the higher charge's minimum (x = 0) to the lower's (x = 1). A charge's relaxation energy is its energy at the other's structure above its own minimum. Its phonon energy is from the cell's curvature along Q about that minimum, and its Huang–Rhys factor counts the phonons in its relaxation. A barrier on the curves is the least classical energy at which the two states meet, with the carrier at its band's edge. Tunnelling or a crossing off the line can make a real activation energy far lower, and a repulsive centre's field adds to it. Marcus's is (released − λ)²/4λ, for the mean relaxation energy λ, where the two are within twofold. A capture is inverted if it releases more than the final charge's relaxation energy. Light's energies are vertical ones, between the level and that band's edge. They're given where they lie in the gap and both charges keep the carrier on the defect, and don't show that it glows. A width is at half height, for a Gaussian. It takes one vibration along the line for all those in the cell, and so is narrower than they would give wherever soft and stiff ones both take part. A cross-section is for direct capture by many phonons alone, into one final structure, and is the coefficient over √(3kT/m), with the density-of-states mass. It leaves out capture through excited or hydrogen-like states, other vibrations, Auger capture and light, so a real one can be far larger. The carrier is taken to be in its band, though many oxides trap holes by themselves. A host's atom between the sites, with an empty site beside it, has sometimes just swung aside by about 1 Å, with its bonds whole. A small v is a vacancy.", "notes_with_values_in_HSE06_unless_they_name_another_method": ["In this host HSE06 traps a hole with no defect, about 0.11 eV from its band's edge. So a defect binds one only by as much as its level is deeper than that.", "Some of these results are doubtful; see the notes after them."], "band_gap_eV": {"HSE06": 5.72, "DD-r²SCAN": 6.58, "HISS": 6.58, "r²SCAN": 4.59}, "level_above_valence_band_eV": {"HSE06": 5.49, "DD-r²SCAN": 5.99, "HISS": 6.25, "r²SCAN": 4.61}, "distance_between_the_minima_u½Å": {"HSE06": 1.94, "DD-r²SCAN": 2.07, "HISS": 1.99, "r²SCAN": 1.72}, "longest_move_of_an_atom_Å": {"HSE06": 0.17, "DD-r²SCAN": 0.18, "HISS": 0.18, "r²SCAN": 0.16}, "part_of_each_relaxation_energy_from_ions_beyond_the_cell_eV": 0.28, "states": [{"charge": 0, "net_spin_μB": 0, "structure_in_HSE06": "One Zr lies on a 7-fold site of Hf, with 7 O at 2.04 to 2.26 Å. One Zr lies on a 7-fold site of Hf, with 7 O at 2.04 to 2.26 Å. Those two atoms are 3.45 Å apart.", "relaxation_energy_eV": {"HSE06": 0.92, "DD-r²SCAN": 1.0, "HISS": 1.01, "r²SCAN": 0.77}, "phonon_energy_meV": {"HSE06": 37, "DD-r²SCAN": 37, "HISS": 39, "r²SCAN": 37}, "Huang_Rhys_factor": {"HSE06": 20.0, "DD-r²SCAN": 23.0, "HISS": 22.0, "r²SCAN": 17.0}}, {"charge": -1, "net_spin_μB": 1, "structure_in_HSE06": "One Zr lies on a 7-fold site of Hf, with 7 O at 2.10 to 2.27 Å. One Zr lies on a 7-fold site of Hf, with 7 O at 2.09 to 2.30 Å. Those two atoms are 3.28 Å apart.", "relaxation_is_a_rough_one_from_an_extended_curve_in": "HSE06, DD-r²SCAN, HISS and r²SCAN", "relaxation_energy_eV": {"HSE06": 0.76, "DD-r²SCAN": 0.75, "HISS": 0.79, "r²SCAN": 0.65}, "phonon_energy_meV": {"HSE06": 34, "DD-r²SCAN": 34, "HISS": 36, "r²SCAN": 28}, "Huang_Rhys_factor": {"HSE06": 18.0, "DD-r²SCAN": 17.0, "HISS": 17.0, "r²SCAN": 16.0}}], "electron_capture": {"reaction": "Zr_Hf–Zr_Hf(0) + e⁻ → Zr_Hf–Zr_Hf(-1)", "centre": "neutral", "energy_released_eV": {"HSE06": 0.23, "DD-r²SCAN": 0.59, "HISS": 0.33, "r²SCAN": -0.02}, "barrier_rests_on_an_extended_curve_in": "HSE06, DD-r²SCAN and r²SCAN", "barrier_on_the_curves_eV": {"DD-r²SCAN": 0.01, "HISS": 0.08}, "Marcus's_barrier_eV": {"HSE06": 0.11, "DD-r²SCAN": 0.02, "HISS": 0.09, "r²SCAN": 0.19}, "absorbed_light_that_frees_the_carrier_eV": {"HSE06": 1.15, "DD-r²SCAN": 1.58, "HISS": 1.34, "r²SCAN": 0.74}, "doubts_on_the_cross_section": "A value over 2.7e-14 cm² passes what s-wave scattering allows at 300 K, so it only shows that the capture is very fast.", "direct_multiphonon_cross_section_at_300_K_cm²": {"HSE06": 3.6e-15, "DD-r²SCAN": 1.2e-13, "HISS": 8.5e-15, "r²SCAN": 8.7e-17}, "its_range_among_the_hybrids_in_decades": 1.5, "in_HSE06": {"coupling_eV_per_u½Å": 0.11, "coupling_taken_at": "Zr_Hf–Zr_Hf(-1)", "Sommerfeld_factor_at_300_K": 1.0, "coefficient_at_300_K_cm³_per_s": 3.3e-08, "cross_section_cm²": {"150 K": 1.8e-15, "450 K": 5.5e-15}, "its_activation_energy_near_300_K_eV": 0.03}}, "hole_capture": {"reaction": "Zr_Hf–Zr_Hf(-1) + h⁺ → Zr_Hf–Zr_Hf(0)", "centre": "attractive", "energy_released_eV": {"HSE06": 5.49, "DD-r²SCAN": 5.99, "HISS": 6.25, "r²SCAN": 4.61}, "barrier_on_the_curves_eV": {"HSE06": "over 2.5", "DD-r²SCAN": "over 2.5", "HISS": "over 2.5", "r²SCAN": "over 2.5"}, "Marcus's_barrier_eV": {"HSE06": "over 2.5", "DD-r²SCAN": "over 2.5", "HISS": "over 2.5", "r²SCAN": "over 2.5"}, "emitted_light_eV": {"HSE06": 4.57, "DD-r²SCAN": 5.0, "HISS": 5.23, "r²SCAN": 3.84}, "its_width_at_0_K_eV": {"HSE06": 0.53, "DD-r²SCAN": 0.54, "HISS": 0.55, "r²SCAN": 0.51}, "doubts_on_the_cross_section": "In HSE06 the capture releases over three times its relaxation energy, where one vibration gives far too little, and other routes usually take over. An attractive centre often captures much faster through its hydrogen-like states.", "direct_multiphonon_cross_section_at_300_K_cm²": {"HSE06": "under 1e-24", "DD-r²SCAN": "under 1e-24", "HISS": "under 1e-24", "r²SCAN": "under 1e-24"}, "in_HSE06": {"coupling_eV_per_u½Å": 0.014, "coupling_taken_at": "Zr_Hf–Zr_Hf(-1)", "Sommerfeld_factor_at_300_K": 15.0}}, "agreement_between_methods": {"the_level_lies": {"in the gap's upper half": "HSE06, DD-r²SCAN and HISS", "outside the gap": "r²SCAN"}, "the_lower_barrier_on_the_curves_is": {"the electron's": "HSE06, DD-r²SCAN, HISS and r²SCAN"}, "the_electron's_capture_is": {"not inverted": "HSE06, DD-r²SCAN, HISS and r²SCAN"}, "the_hole's_capture_is": {"inverted": "HSE06, DD-r²SCAN, HISS and r²SCAN"}, "range_of_λ_among_the_hybrids_as_percent_of_its_mean": 7}, "atoms_in_HSE06": {"orbital_that_takes_the_carrier": "By Löwdin's projections at x = 0.5 and one k-point, which can make like atoms differ, it has 32% on Zr2 (mostly d) and 26% on Zr1 (mostly d), and 5% on the half of the atoms that is furthest from the defect.", "bonds_and_near_distances_that_change_most_Å_from_0_to_-1": ["Zr1–Zr2 3.45 → 3.28", "Hf1–O7 2.237 → 2.115", "O3–Zr2 2.053 → 2.132", "O8–Zr2 2.149 → 2.217", "O1–Zr1 2.041 → 2.100", "O4–Zr1 2.054 → 2.103", "O2–Zr2 2.042 → 2.088"], "columns": "atom | place at x = 0, in Å from the defect's middle | move to x = 1, in Å | moments at x = 0 and 1, in μB | Bader charges likewise", "nearest_atoms": ["Zr1 | 1.12 1.30 0.21 | -0.07 -0.04 -0.01 | 0.00 0.26 | 2.73 2.56", "Zr2 | -1.12 -1.30 -0.21 | 0.06 0.08 -0.02 | 0.00 0.34 | 2.73 2.50", "O1 | 2.29 2.80 -0.51 | -0.02 0.01 -0.01 | 0.00 0.01 | -1.35 -1.36", "O2 | -2.29 0.21 0.51 | -0.07 -0.01 0.07 | 0.00 0.03 | -1.35 -1.36", "O3 | -2.83 -2.38 -0.50 | -0.01 0.03 0.00 | 0.00 0.01 | -1.35 -1.36", "O4 | 2.83 0.21 0.50 | -0.01 -0.03 0.01 | 0.00 0.01 | -1.35 -1.36", "O5 | 1.86 1.95 2.11 | -0.01 0.00 0.00 | 0.00 0.00 | -1.35 -1.36", "O6 | -1.86 -0.64 -2.11 | 0.01 0.02 -0.01 | 0.00 0.01 | -1.35 -1.36", "O7 | 0.46 -0.18 -1.20 | 0.14 -0.03 -0.09 | 0.00 0.05 | -1.40 -1.44", "O8 | -0.45 -2.78 1.20 | 0.02 0.00 0.01 | 0.00 0.01 | -1.40 -1.41", "O9 | -0.46 2.42 1.20 | -0.04 0.01 0.02 | 0.00 0.01 | -1.40 -1.41", "O10 | 0.02 -0.26 1.43 | 0.01 0.00 0.04 | 0.00 0.02 | -1.40 -1.42", "O11 | -0.03 2.34 -1.43 | -0.02 0.03 -0.02 | 0.00 0.02 | -1.41 -1.42", "O12 | -0.02 -2.85 -1.42 | 0.01 -0.02 -0.01 | 0.00 0.01 | -1.41 -1.41", "Hf1 | 1.54 -1.73 -2.40 | 0.00 -0.01 -0.02 | 0.00 0.03 | 2.77 2.76"]}, "curves_in_HSE06": {"columns": "x | Q in u½Å | the cell's energy in eV above its own minimum, of Zr_Hf–Zr_Hf(0) | of Zr_Hf–Zr_Hf(-1). Brackets mark a point that the curve leaves out, as one charge's electrons are changing their state there or before it, and a dash one that wasn't obtained.", "points": ["-2.06 | -4.00 | 2.601 | –", "-1.51 | -2.93 | 1.399 | (1.694)", "-0.98 | -1.91 | 0.598 | (0.918)", "-0.47 | -0.92 | 0.138 | (0.471)", "0.00 | 0.00 | 0.000 | (0.299)", "0.25 | 0.49 | 0.039 | (0.220)", "0.50 | 0.97 | 0.157 | 0.112", "0.75 | 1.46 | 0.355 | 0.030", "1.00 | 1.94 | 0.633 | 0.000", "1.54 | 3.00 | 1.523 | 0.164", "2.03 | 3.95 | 2.649 | 0.616", "2.53 | 4.92 | 4.136 | 1.411", "3.04 | 5.92 | 6.028 | 2.609"]}, "host_crystal": {"primitive_cell_Å": ["5.1136 0.0000 -0.0068", "0.0000 5.1816 0.0000", "-0.8647 0.0000 5.2237"], "supercell_matrix": [[-1, 2, -1], [1, 2, 1], [2, -1, -1]], "nearest_image_Å": 12.4, "means_over_directions_in_r²SCAN": {"optical_permittivity": 4.55, "static_permittivity": 17.6, "mean_longitudinal_optical_phonon_meV": 83}, "masses_of_one_band_and_valley_in_HSE06": {"electron": {"density_of_states": 1.6, "harmonic_mean": 1.3}, "hole": {"density_of_states": 3.1, "harmonic_mean": 2.7}}}, "notes_on_the_results": {"notes_with_values_in_HSE06_unless_they_name_another_method": ["In r²SCAN the level lies outside the gap, so one of the two charges would give up its carrier to a band."]}, "run_times": ["HSE06 relaxation and search for lower electronic states in our DFT code, 3 runs (144 atoms): 28 to 34 s each on one H100.", "HSE06 in our DFT code: both charges' relaxations, the points of both curves, and the searches for lower electronic states (144 atoms): 239 s on one H100.", "HSE06 relaxation of the perfect supercell, and band edges in the primitive cell, in our DFT code (144 atoms): 19 s on one H200.", "HSE06 electron–phonon couplings with the band edges in our DFT code (144 atoms): 119 s on one H100.", "DD-r²SCAN in our DFT code: both charges' relaxations, the points of both curves, and the searches for lower electronic states (144 atoms): 274 s on one H100.", "DD-r²SCAN relaxation of the perfect supercell, and band edges in the primitive cell, in our DFT code (144 atoms): 17 s on one H200.", "HISS in our DFT code: both charges' relaxations, the points of both curves, and the searches for lower electronic states (144 atoms): 324 s on one H100.", "HISS relaxation of the perfect supercell, and band edges in the primitive cell, in our DFT code (144 atoms): 49 s on one H200.", "r²SCAN in our DFT code: both charges' relaxations, the points of both curves, and the searches for lower electronic states (144 atoms): 1,312 s on 32 vCPUs (AMD EPYC 9755).", "r²SCAN relaxation of the perfect supercell, and band edges in the primitive cell, in our DFT code (144 atoms): 20 s on 32 vCPUs (AMD EPYC)."]}